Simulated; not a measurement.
{"formula": "PdPt14Sb", "space_group": "Cmmm", "property": "plasma frequency and Fermi velocity", "method": {"name": "r²SCAN", "program": "The DFT code and BoltzTraP2 26.3.1", "known_error": "In our tests on 28 metals, its plasma frequencies missed the measured ones by 13% in the median and were mostly too high, most of all in the magnets Fe and FeSn, at 1.7 and 2.6 times the measured."}, "notes": ["BoltzTraP2 interpolated the bands from 14690 irreducible k-points. The sums over the Fermi surface are at 300 K, without spin–orbit coupling. The plasma frequency is Drude's, unscreened. All electrons are taken to have one mean free path λ, which isn't calculated. Correlations that make electrons heavier are left out."], "structure": {"cell": {"a": 5.456, "b": 9.599, "c": 9.623}, "sites": [["Pd", "2a", 0, 0, 0], ["Pt", "2c", 0.5, 0, 0.5], ["Pt", "2d", 0, 0, 0.5], ["Pt", "4e", 0.25, 0.25, 0], ["Pt", "4f", 0.25, 0.25, 0.5], ["Pt", "8n", 0, 0.2472, 0.2515], ["Pt", "8o", 0.2514, 0, 0.251], ["Sb", "2b", 0.5, 0, 0]], "relaxed_in": "r²SCAN", "starting_structure": "a calculated one from the Alexandria database"}, "values": {"plasma_frequency_eV": 6.48, "rms_fermi_velocity_1e5_m_per_s": 4.91, "resistivity_times_mean_free_path_1e-16_ohm_m2": 6.3, "lowest_plasma_frequency_eV": 5.79, "highest_plasma_frequency_eV": 6.83, "resistivity_times_mean_free_path_along_best_axis_1e-16_ohm_m2": 5.77, "resistivity_times_mean_free_path_along_worst_axis_1e-16_ohm_m2": 7.66}, "ground_state": {"method": "r²SCAN", "program": "dft", "energy_above_hull_meV_per_atom": 18, "magnetic_order": "none"}, "notes_on_the_results": {"notes": ["The plasma frequency is 6.83 eV along b, 6.77 along a and 5.79 along c, with a root mean square of 6.48. On their own k-mesh, these sums have 1.05 states per eV and atom at the Fermi level.", "The resistivity times λ is 5.77 × 10⁻¹⁶ Ω m² along a, 5.80 along b and 7.66 along c, with a harmonic mean of 6.30."]}, "run_times": {"this_property": ["r²SCAN single point with band energies, 53 runs (16 atoms, 180 k-points): from 18 s (bands at 514 k-points) to 67 s (bands at 594 k-points) on 16 vCPUs, summing to 35 min.", "BoltzTraP2, band interpolation and Boltzmann transport, 5 runs (16 atoms, 19 bands): from 8 s (65 irreducible k-points) to 51 s (2,574 irreducible k-points) on 4 vCPUs (Intel Xeon), summing to 1.7 min.", "BoltzTraP2, band interpolation and Boltzmann transport, 2 runs (16 atoms, 19 bands): 1.9 min (7,119 irreducible k-points) and 13 min (14,690 irreducible k-points) on 32 vCPUs.", "Together these used 18 vCPU-hours."]}}